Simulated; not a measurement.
{"formula": "Ag2CrV2S6", "space_group": "C2/m", "property": "band gap and magnetic moments under pressure", "method": {"name": "r²SCAN, from cells of slightly less and more volume with the shape and atoms relaxed, at 0 K", "program": "dft", "known_error": "In our tests of r²SCAN on nine mostly stiff crystals without moments, the gap's dE/d ln V was on average 1.0 eV from the measured one and its dE/dP 7 meV per GPa, though a soft crystal's error per GPa can be many times that, and those tests say nothing of a magnet's slopes."}, "notes": ["The remaining notes are on the crystal's structure and ground state.", "r²SCAN can choose the wrong magnetic order, or give one to a crystal that really has none."], "caution": "Some of these results are doubtful; see the notes after them.", "values": {"gap_slope_with_pressure_meV_per_GPa": 9.8, "gap_slope_with_log_volume_eV": -0.56, "least_direct_gap_slope_with_log_volume_eV": -0.44, "log_moment_slope_with_log_volume": 0.5, "hydrostatic_bulk_modulus_GPa": 56.8}, "structure": {"cell": {"a": 5.839, "b": 10.261, "c": 7.54, "beta": 104.27}, "sites": [["Ag", "4g", 0, 0.1646, 0], ["Cr", "2c", 0, 0, 0.5], ["V", "4h", 0, 0.3583, 0.5], ["S", "4i", 0.3922, 0, 0.703], ["S", "8j", 0.1058, 0.1708, 0.3228]], "relaxed_in": "r²SCAN", "starting_structure": "a calculated one from the Alexandria database"}, "ground_state": {"method": "r²SCAN", "program": "dft", "energy_above_hull_meV_per_atom": 34, "band_gap_eV": 0.22, "magnetic_order": "antiferromagnetic"}, "notes_on_the_results": {"notes": ["With 1% less and more volume (steps of 0.01 in ln V), and the shape and atoms relaxed, in the same magnetic order, the pressure changes by +0.58 and −0.55 GPa, which is a bulk modulus of 56.8 GPa. Each 1% of volume changes a by 0.47%, b by 0.35% and c by 0.33%, and the angles too.", "The r²SCAN gap changes by +6 meV when squeezed and by −5 meV when stretched, so dE/d ln V is −0.56 eV and dE/dP is 9.8 meV per GPa.", "The least direct gap changes by +5 meV when squeezed and by −4 meV when stretched, so its dE/d ln V is −0.44 eV and its dE/dP is 7.7 meV per GPa.", "The integral of the spin density's size, which is 0.60 μB per atom, changes by −0.51% when squeezed and by +0.49% when stretched, so d ln m/d ln V is 0.50.", "A slope of under 1 eV in the volume is within the method's error, so even its sign is unsure.", "The remaining notes are on the crystal's structure and ground state.", "Calculated moments can open a gap as narrow as this crystal's in one that is really a metal, as r²SCAN's do in TaSe₂, though a real gap may also be wider."]}, "run_times": {"this_property": ["r²SCAN relaxation in a fixed cell, 7 runs (22 atoms, 90 k-points, spin-polarised): from 36 s (2 steps) to 67 s (5 steps) on 16 vCPUs (Intel Xeon), summing to 6.0 min.", "r²SCAN single point with band energies, 3 runs (22 atoms, 90 k-points, bands at 129 k-points, spin-polarised): 81 to 96 s each on 16 vCPUs (Intel Xeon), summing to 4.5 min.", "Together these used 2.8 vCPU-hours."]}}